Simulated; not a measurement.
{"formula": "TaB2", "space_group": "P6/mmm", "property": "sound speeds, the Debye temperature, and rough estimates of the thermal conductivity", "method": {"name": "Christoffel's equation for sound, starting from the crystal as relaxed in BEEF-vdW", "program": "VASP 6.6.1", "run_in": "BEEF-vdW", "by_quantity": ["Debye temperature, longitudinal speed of sound, transverse speed of sound: BEEF-vdW, from the elastic constants"], "in_general": "The elastic constants, from strained cells in the ground state's own method, give the speeds and the Debye temperature. Cahill's model gives the conductivity of a glass, and Slack's formula a rough one for the crystal, with no scattering calculated and the anharmonicity guessed from Poisson's ratio. In our test on 51 measured crystals, with r²SCAN's elastic constants, Slack's was typically off by a factor of 2.6, either way. The ground state's own program gives the stresses. Our own scripts fit the elastic constants to them, and apply the published formulas."}, "values": {"longitudinal_sound_speed_of_a_polycrystal_in_km/s": 6.84, "shear_sound_speed_of_a_polycrystal_in_km/s": 4.03, "Debye_mean_of_the_sound_speeds_in_km/s": 4.45, "highest_sound_speed_in_any_direction_in_km/s": 7.04, "lowest_sound_speed_in_any_direction_in_km/s": 3.53, "acoustic_impedance_of_a_polycrystal_in_MRayl": 83.2, "Debye_temperature_from_the_elastic_constants_in_K": 632, "least_lattice_thermal_conductivity_at_300_K_by_Cahill's_model_in_W/(m_K)": 1.47, "lattice_thermal_conductivity_at_300_K_by_Slack's_formula_in_W/(m_K)": null}, "structure": {"cell": {"a": 3.1, "c": 3.326}, "sites": [["Ta", "1a", 0, 0, 0], ["B", "2d", "1/3", "2/3", 0.5]], "relaxed_in": "BEEF-vdW", "starting_structure": "a measured one from the Crystallography Open Database"}, "notes_on_the_results": {"notes": ["Sound, from the elastic constants by VASP's BEEF-vdW: in a polycrystal 6.84 km/s lengthwise and 4.03 in shear, from a bulk modulus of 306 GPa, a shear modulus of 197 GPa and a density of 12.16 g/cm³. Its acoustic impedance is 83.2 MRayl.", "The three waves' speeds in km/s are 7.01, 4.32 and 4.17 along a; 6.04, 4.17 and 4.17 along c. Over all directions they range from 3.53 to 7.04.", "Debye temperature: 632 K, from a mean speed of 4.45 km/s, which is over the single crystal's directions and weights the slowest waves most.", "Cahill's model gives 1.47 W/(m K) at 300 K for the conductivity that its lattice would have as a glass, which is roughly the least that it could have.", "In BEEF-vdW it is a metal, whose electrons carry and scatter heat, so Slack's estimate is left out."]}, "run_times": {"this_calculation": ["The learned potential PET-OMat, finite-difference Hessian to precondition DFT's relaxation, 4 runs (3 atoms): 1 to 11 s each on 4 vCPUs (AMD EPYC), summing to 20 s.", "VASP, BEEF-vdW relaxation in a fixed cell for the elastic constants, 4 runs (3 atoms, 12,672 k-points): from 67 s (1 step) to 5.8 min (2 steps) on 16 vCPUs, summing to 14 min.", "Together these used 3.7 vCPU-hours."]}}